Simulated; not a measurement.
{"formula": "TiIr3Ga2", "space_group": "Cmmm", "property": "Mössbauer parameters", "of": {"nucleus": "193Ir"}, "method": {"name": "r²SCAN", "program": "dft", "known_error": "These runs use the DFT code's usual PAW data, as the ground state did."}, "notes": ["The hyperfine field rests on the calculated magnetic order, leaves out its orbital and dipolar parts, which can be as large, and isn't given as a value. It has hardly been tested at this nucleus, and may be several times off.", "Spin–orbit coupling is left out, which can move the gradients at and beside Ir. In our tests it moved some heavy elements' by next to nothing, and Bi's in Bi₂Se₃ by over half.", "The gradients are those of the magnetic state, whose order, uneven filling of the orbitals or slight distortion can give a site a gradient or an asymmetry that the structure's symmetry forbids."], "caution": "The crystal's structure or ground state is in some doubt; see the notes after the results.", "values": {"sites": {"Ir1": {"isomer_shift_mm_per_s": -0.57, "quadrupole_splitting_mm_per_s": -1.73, "Vzz_1e21_V_per_m2": -11.0, "asymmetry": 0.39, "Vzz_axis": "along c (towards a neighbouring Ir)", "contact_hyperfine_field_T": null}, "Ir2": {"isomer_shift_mm_per_s": -0.2, "quadrupole_splitting_mm_per_s": -1.78, "Vzz_1e21_V_per_m2": -11.5, "asymmetry": 0.1, "Vzz_axis": "along c (towards a neighbouring Ir)", "contact_hyperfine_field_T": null}}, "mean_isomer_shift_mm_per_s": -0.32}, "structure": {"cell": {"a": 4.415, "b": 13.248, "c": 5.85}, "sites": [["Ti", "4i", 0, 0.1633, 0], ["Ir", "4k", 0, 0, 0.2546], ["Ir", "8n", 0, 0.3323, 0.2503], ["Ga", "2b", 0.5, 0, 0], ["Ga", "2c", 0.5, 0, 0.5], ["Ga", "4j", 0, 0.168, 0.5]], "relaxed_in": "r²SCAN", "starting_structure": "a calculated one from the Alexandria database"}, "ground_state": {"method": "r²SCAN", "program": "dft", "energy_above_hull_meV_per_atom": 89, "magnetic_order": "ferromagnetic", "kind_of_order_is_decided_in_this_method": false}, "notes_on_the_results": {"notes": ["The parameters are for atoms at rest. Velocities are for the γ ray of 73 keV. The splitting has the sign of eQVzz, for the ground level's tabulated quadrupole moment Q of +751 mb (Stone, IAEA, INDC(NDS)-0833, 2021). A site's number counts its element's sites in the structure's order.", "At Ir1 the calculation gives a contact hyperfine field of +55.9 T, counted as positive along the crystal's net spin moment.", "At Ir2 the calculation gives a contact hyperfine field of +69.9 T, counted as positive along the crystal's net spin moment.", "By Löwdin's projections in the DFT code, Ir1's d orbitals hold 8.10 electrons, and dxy + dx²−y² − (dxz + dyz)/2 − dz² is +0.03, with z along the axis of Vzz; Ir2's d orbitals hold 8.08 electrons, and dxy + dx²−y² − (dxz + dyz)/2 − dz² is +0.03, with z along the axis of Vzz. These counts move charge from anions to cations, so they compare only between sites with like neighbours, and to about 0.03 electron. A positive imbalance makes Vzz more positive, but uneven p orbitals, which aren't counted, often outweigh it.", "The isomer shift is against Ir metal, from the density at the nucleus by a straight line that is fitted to the measured shifts of 7 sites. So few sites make the known error itself unsure, and five of them are complex ions, which we calculated in salts of our own choice.", "The remaining notes are on the crystal's structure and ground state.", "The magnetic order is undecided, since the lowest states are too close to rank with confidence. DFT often gives a metal weak moments that the real one lacks, so this one's may not be real.", "Spin–orbit coupling takes the ground state's density of states at the Fermi level from 0.35 to 0.55 per eV per atom. So large a change may come from a sharp peak, and is then unreliable.", "Spin–orbit coupling takes the ground state's largest spin moment from 0.28 to 0.17 μB."]}, "run_times": {"this_property": ["r²SCAN single point with electric field gradients (12 atoms, 1,050 k-points, spin-polarised): 3.8 min on 16 vCPUs (Intel Xeon).", "r²SCAN single point with electric field gradients on a coarser k-mesh as a check (12 atoms, 540 k-points, spin-polarised): 96 s on 4 vCPUs (Intel Xeon).", "r²SCAN single point (12 atoms, 576 k-points, spin-polarised): 77 s on 16 vCPUs (Intel Xeon).", "Together these used 88 vCPU-minutes."]}}